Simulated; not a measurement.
{"formula": "Mg2P2Se6", "space_group": "C2/m", "property": "one free layer's structure and bands, and the energy to peel it off the crystal", "method": {"name": "r²SCAN+rVV10, with HSE06 for the gap that is marked so", "program": "dft", "known_error": "In our tests its exfoliation energies lay within the wide scatter of measurements for three crystals and 35% under the one measurement for a fourth, the gaps of 11 monolayers were on average a fifth narrower than tunnelling spectra give on a substrate (which itself narrows them), and the ionisation energies of three dichalcogenides were within 0.15 eV of the usual values on a substrate, so that with the narrow gaps their affinities came out 0.4 to 0.6 eV too large, while wide-gap BN's ionisation energy was 1.5 eV too small. Those tests were all without HSE06."}, "notes": ["The layer's values leave out spin–orbit coupling.", "The shortest contact between the crystal's layers is Se–Se.", "The layer was relaxed with about 14 Å of vacuum between its images, keeping its symmetry, and wasn't tested for distortions or unstable vibrations. Its cell is converged to about 0.3% by its stress, with any steps made between relaxations in fixed cells.", "The space group and the ground state are the bulk crystal's, as are the sizes of the errors in the later notes, though their warnings about the method hold for the layer too.", "The remaining notes are on the crystal's structure and ground state.", "The gap in r²SCAN+rVV10 is typically 20 to 30% too narrow, by our tests."], "caution": "Some of these results are doubtful; see the notes after them.", "values": {"exfoliation_energy_meV_per_Å2": 15.0, "exfoliation_energy_meV_per_atom": 53, "exfoliation_energy_from_a_better_stacking_meV_per_Å2": 15.3, "layer_band_gap_eV": 2.47, "layer_gap_is_direct": true, "layer_valence_top_at": "K", "layer_conduction_bottom_at": "K", "layer_band_gap_hse06_eV": 3.02, "layer_ionisation_energy_eV": 6.25, "layer_electron_affinity_eV": 3.79, "layer_magnetic_order": "none", "layer_thickness_between_outermost_nuclei_Å": 3.43, "layer_strain_when_freed_percent": 0.0, "layer_spacing_in_the_crystal_Å": 6.82, "shortest_contact_between_layers_Å": 3.99}, "structure": {"free_layer": {"layer_group_in_its_standard_setting": "p-31m", "cell": {"a": 6.391, "b": 6.391, "gamma": 120.0}, "columns": ["element", "x", "y", "height_Å"], "atoms": [["Mg", 0.3333, 0.6667, 0.0], ["Mg", 0.6667, 0.3333, 0.0], ["P", 0.0, 0.0, -1.109], ["P", 0.0, 0.0, 1.109], ["Se", 0.0, 0.3296, -1.714], ["Se", 0.3296, 0.0, -1.714], ["Se", 0.6704, 0.6704, -1.714], ["Se", 0.0, 0.6704, 1.714], ["Se", 0.3296, 0.3296, 1.714], ["Se", 0.6704, 0.0, 1.714]], "relaxed_in": "r²SCAN+rVV10"}, "bulk_crystal": {"cell": {"a": 6.389, "b": 11.071, "c": 7.127, "beta": 106.97}, "sites": [["Mg", "4g", 0, 0.1671, 0], ["P", "4i", 0.447, 0, 0.8371], ["Se", "4i", 0.2512, 0, 0.2505], ["Se", "8j", 0.2468, 0.335, 0.2519]], "relaxed_in": "r²SCAN+rVV10", "starting_structure": "a calculated one from the Alexandria database"}}, "ground_state": {"method": "r²SCAN+rVV10", "program": "dft", "energy_above_hull_meV_per_atom": 0, "magnetic_order": "none"}, "notes_on_the_results": {"notes": ["By an estimate from runs of rigid layers, the crystal would gain 0.3 meV/Å² by sliding its layers to another stacking.", "Where the edges lie is less sure than the gap, since other valleys may come close.", "In HSE06, by the DFT code, at the same positions and without spin–orbit coupling, the layer's gap is 3.02 eV, direct or nearly so. The crystal's gap in HSE06 is 2.89 eV."]}, "run_times": {"this_property": ["r²SCAN+rVV10 single point, 8 runs (10 atoms): from 8 s (16 k-points, cell with vacuum) to 16 s (4×4×4 k-mesh) on 4 vCPUs (AMD EPYC), summing to 98 s.", "r²SCAN+rVV10 relaxation in a fixed cell, 2 runs (10 atoms, 16 k-points, cell with vacuum): 10 s (3 steps) and 13 s (5 steps) on 4 vCPUs (AMD EPYC).", "r²SCAN+rVV10 single point with band energies, 2 runs (10 atoms, 16 k-points, cell with vacuum): 14 s (bands at 18 k-points) and 16 s (bands at 16 k-points) on 4 vCPUs (AMD EPYC).", "HSE06 single point with band energies (10 atoms, 32 k-points, bands at 4 k-points, cell with vacuum): 36 s on 32 vCPUs (AMD EPYC).", "HSE06 single point with band energies (10 atoms, 36 k-points, bands at 5 k-points): 24 s on 16 vCPUs (AMD EPYC).", "Together these used 36 vCPU-minutes."]}}